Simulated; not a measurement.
{"formula": "RbNb3O6(TeO3)2", "space_group": "Pbcm", "property": "electric field gradients and quadrupole couplings", "method": {"name": "r²SCAN", "program": "dft", "known_error": "In our tests on 74 crystals, 83 quadrupole couplings of various elements lay typically 10% from the measured ones, and within 25% four times in five, though small ones can be far off."}, "notes": ["The gradients are for atoms at rest. Vzz is the tensor's principal value of largest size. A coupling is the size of eQVzz/h, for the isotope's tabulated quadrupole moment Q (Stone, IAEA, INDC(NDS)-0833, 2021). A site's number counts its element's sites in the structure's order.", "Spin–orbit coupling is left out, which can move the gradients at and beside Te. In our tests it moved some heavy elements' by next to nothing, and Bi's in Bi₂Se₃ by over half.", "The remaining notes are on the crystal's structure and ground state.", "The gap in r²SCAN is typically 20 to 30% too narrow, by our tests."], "caution": "Some of these results are doubtful; see the notes after them.", "values": {"sites": {"Rb": {"Vzz_1e21_V_per_m2": 2.7, "asymmetry": 0.67, "isotope": "87Rb", "quadrupole_coupling_size_MHz": 8.71, "highest_NQR_line_MHz": 4.68}, "Nb1": {"Vzz_1e21_V_per_m2": -1.54, "asymmetry": 0.59, "Vzz_axis": "along c", "isotope": "93Nb", "quadrupole_coupling_size_MHz": 11.9, "highest_NQR_line_MHz": 1.92}, "Nb2": {"Vzz_1e21_V_per_m2": 4.37, "asymmetry": 0.31, "Vzz_axis": "at 83° to its shortest bond (to O)", "isotope": "93Nb", "quadrupole_coupling_size_MHz": 33.8, "highest_NQR_line_MHz": 5.58}, "Te": {"Vzz_1e21_V_per_m2": -45.4, "asymmetry": 0.1}, "O1": {"Vzz_1e21_V_per_m2": -3.61, "asymmetry": 0.64, "isotope": "17O", "quadrupole_coupling_size_MHz": 2.24, "highest_NQR_line_MHz": 0.628}, "O2": {"Vzz_1e21_V_per_m2": -0.47, "asymmetry": 0.85, "isotope": "17O", "quadrupole_coupling_size_MHz": 0.288, "highest_NQR_line_MHz": 0.078}, "O3": {"Vzz_1e21_V_per_m2": 0.73, "asymmetry": 0.7, "isotope": "17O", "quadrupole_coupling_size_MHz": 0.449, "highest_NQR_line_MHz": 0.125}, "O4": {"Vzz_1e21_V_per_m2": 10.3, "asymmetry": 0.33, "isotope": "17O", "quadrupole_coupling_size_MHz": 6.36, "highest_NQR_line_MHz": 1.87}, "O5": {"Vzz_1e21_V_per_m2": -3.03, "asymmetry": 0.45, "isotope": "17O", "quadrupole_coupling_size_MHz": 1.88, "highest_NQR_line_MHz": 0.543}, "O6": {"Vzz_1e21_V_per_m2": 9.82, "asymmetry": 0.22, "isotope": "17O", "quadrupole_coupling_size_MHz": 6.08, "highest_NQR_line_MHz": 1.81}, "O7": {"Vzz_1e21_V_per_m2": 11.2, "asymmetry": 0.35, "isotope": "17O", "quadrupole_coupling_size_MHz": 6.91, "highest_NQR_line_MHz": 2.02}}}, "structure": {"cell": {"a": 4.029, "b": 14.983, "c": 17.573}, "sites": [["Rb", "4d", 0.2207, 0.0752, 0.25], ["Nb", "4d", 0.2416, 0.7936, 0.25], ["Nb", "8e", 0.2358, 0.6506, 0.0696], ["Te", "8e", 0.3816, 0.0872, 0.5968], ["O", "4c", 0.7029, 0.25, 0], ["O", "4d", 0.2067, 0.2997, 0.25], ["O", "8e", 0.21, 0.1466, 0.068], ["O", "8e", 0.2867, 0.5677, 0.5234], ["O", "8e", 0.2945, 0.7077, 0.1679], ["O", "8e", 0.2978, 0.6046, 0.6736], ["O", "8e", 0.2993, 0.5306, 0.1274]], "relaxed_in": "r²SCAN", "starting_structure": "a calculated one from the Materials Project"}, "ground_state": {"method": "r²SCAN", "program": "dft", "energy_above_hull_meV_per_atom": 0, "magnetic_order": "none"}, "notes_on_the_results": {"notes": ["By Löwdin's projections, Nb1's d orbitals hold 3.03 electrons, and dxy + dx²−y² − (dxz + dyz)/2 − dz² is +0.04, with z along the axis of Vzz; Nb2's d orbitals hold 3.02 electrons, and dxy + dx²−y² − (dxz + dyz)/2 − dz² is +0.09, with z along the axis of Vzz. These counts move charge from anions to cations, so they compare only between sites with like neighbours, and to about 0.03 electron. A positive imbalance makes Vzz more positive, but uneven p orbitals, which aren't counted, often outweigh it.", "Where the asymmetry is near 1, Vzz's sign and axis say little."]}, "run_times": {"this_property": ["r²SCAN single point with electric field gradients (72 atoms, 40 k-points): 57 s on 16 vCPUs (Intel Xeon).", "r²SCAN single point (72 atoms, 40 k-points): 2.5 min on 16 vCPUs (Intel Xeon).", "Together these used 55 vCPU-minutes."]}}